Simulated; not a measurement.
{"formula": "LaCoN", "space_group": "P4_2/mmc", "property": "plasma frequency and Fermi velocity", "method": {"name": "r²SCAN", "program": "The DFT code and BoltzTraP2 26.3.1", "known_error": "In our tests on 28 metals, its plasma frequencies missed the measured ones by 13% in the median and were mostly too high, most of all in the magnets Fe and FeSn, at 1.7 and 2.6 times the measured."}, "notes": ["BoltzTraP2 interpolated the bands from 275 irreducible k-points. The sums over the Fermi surface are at 300 K, without spin–orbit coupling. The plasma frequency is Drude's, unscreened. All electrons are taken to have one mean free path λ, which isn't calculated. Correlations that make electrons heavier are left out.", "These are the figures of the magnetic order that is given, and can change much with that order.", "The remaining notes are on the crystal's structure and ground state.", "r²SCAN can give a metal moments that are too large, or that the real one lacks, and can choose the wrong order.", "r²SCAN puts the magnetic metals Cr, Fe and Co too low in energy beside many of their compounds, so this crystal's energy above the hull may be too high."], "caution": "The crystal's structure or ground state is in some doubt; see the notes after the results.", "structure": {"cell": {"a": 3.656, "c": 7.468}, "sites": [["La", "2e", 0, 0, 0.25], ["Co", "2b", 0.5, 0.5, 0], ["N", "2c", 0, 0.5, 0]], "relaxed_in": "r²SCAN", "starting_structure": "a calculated one from the Alexandria database"}, "values": {"plasma_frequency_eV": 2.37, "rms_fermi_velocity_1e5_m_per_s": 3.75, "resistivity_times_mean_free_path_1e-16_ohm_m2": 33.5, "lowest_plasma_frequency_eV": 0.35, "highest_plasma_frequency_eV": 2.89, "resistivity_times_mean_free_path_along_best_axis_1e-16_ohm_m2": 22.6, "resistivity_times_mean_free_path_along_worst_axis_1e-16_ohm_m2": 970}, "ground_state": {"method": "r²SCAN", "program": "dft", "energy_above_hull_meV_per_atom": 172, "magnetic_order": "antiferromagnetic"}, "notes_on_the_results": {"notes": ["The plasma frequency is 2.89 eV in the ab plane and 0.35 along c, with a root mean square of 2.37. On their own k-mesh, these sums have 0.25 states per eV and atom at the Fermi level.", "The resistivity times λ is 22.6 × 10⁻¹⁶ Ω m² in the ab plane and 970 along c, with a harmonic mean of 33.5.", "The remaining notes are on the crystal's structure and ground state.", "In its magnetic order, a distortion shifts atoms by up to 0.02 Å, which is averaged out in the structure that is given."]}, "run_times": {"this_property": ["r²SCAN single point with band energies, 5 runs (12 atoms, 484 k-points, spin-polarised): from 25 s (bands at 56 k-points) to 73 s (bands at 320 k-points) on 16 vCPUs (AMD EPYC), summing to 3.7 min.", "BoltzTraP2, band interpolation and Boltzmann transport, 3 runs (12 atoms, 18 bands): from 5 s (56 irreducible k-points) to 5 s (275 irreducible k-points) on 4 vCPUs (AMD EPYC), summing to 15 s.", "Together these used 60 vCPU-minutes."]}}